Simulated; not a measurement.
{"formula": "CuF", "space_group": "F-43m", "property": "relaxed structure and ground state", "method": {"name": "AM05", "program": "VASP 6.6.1", "in_general": "The crystal is relaxed with density functional theory in VASP, a plane-wave PAW code, using AM05, a GGA functional, with spin. DFT starts from a learned potential's guess (PET-MAD or PET-OMat) where that lies near the starting structure, and from the starting structure too where the guess goes far. A few collinear magnetic orders are tried wherever a moment survives, and the relaxation keeps the starting symmetry unless such an order lowers it. All this is at 0 K, for perfectly ordered crystals, without zero-point energy, spin–orbit coupling, a Hubbard U or long-range dispersion forces. VASP gives the energies, forces and stresses, and our own optimiser moves the atoms and the cell, with the stress corrected for the finite cutoff.", "caveats": ["This zinc-blende CuF rests on an early report, and its existence is doubted."]}, "structure": {"cell": {"a": 4.791}, "sites": [["Cu", "4a", 0, 0, 0], ["F", "4c", 0.25, 0.25, 0.25]], "relaxed_in": "AM05", "starting_structure": "a calculated one from the Materials Project", "before_relaxation": {"space_group": "F-43m", "cell": {"a": 4.847}, "sites": [["Cu", "4a", 0, 0, 0], ["F", "4c", 0.25, 0.25, 0.25]]}}, "values": {"volume_Å3_per_atom": 13.75, "density_g_per_cm3": 4.98, "band_gap_eV": 0.0, "magnetic_order": "none"}, "notes_on_the_results": {"notes": ["Relaxed CuF: space group F-43m, 2 atoms in the primitive cell, 13.75 Å³ per atom, 4.98 g/cm³", "Neighbours: Cu has 4 F at 2.07 Å [CuF₄ tetrahedron]. F has 4 Cu at 2.07 Å. The shortest Cu–Cu distance is 3.39 Å.", "Elemental F couldn't be calculated in AM05, so there is no formation energy.", "Magnetism: no moments. No lower state came from starting with parallel or opposed spins. The first, coarse run had moments, which died in the relaxation.", "Band gap (AM05): none, so it is a metal. The density of states at the Fermi level, averaged over about 0.1 eV, is 0.77 per eV per atom."]}, "run_times": {"this_calculation": ["The learned potential PET-MAD, first guess at the structure, which DFT may not use (2 atoms): 13 s on 4 vCPUs (Intel Xeon).", "VASP, AM05 single point, 5 runs (light settings): from 5 s (2 atoms, 8×8×8 k-mesh) to 12 s (4 atoms, 256 k-points, spin-polarised) on 16 vCPUs, summing to 42 s.", "The learned potential PET-OMat, finite-difference Hessian to precondition DFT's relaxation, 3 runs (2 atoms): 8 to 9 s each on 4 vCPUs (Intel Xeon), summing to 26 s.", "VASP, AM05 relaxation, 3 runs (2 atoms, 3 steps): from 19 s (16×16×16 k-mesh) to 43 s (12×12×12 k-mesh, spin-polarised) on 16 vCPUs, summing to 90 s.", "VASP, AM05 single point with band energies (2 atoms, 12×12×12 k-mesh, bands at 145 k-points): 9 s on 16 vCPUs (Intel Xeon).", "Together these used 40 vCPU-minutes."]}}